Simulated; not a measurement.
{"formula": "TaMo2Cr", "space_group": "F-43m", "property": "Bader charges", "method": {"name": "r²SCAN, with Bader's analysis of the density", "program": "our DFT code", "known_error": "In our tests on over 100 crystals, our DFT code's and VASP's mean charges of an element differed by 0.01 e in the median, and by about 0.3 e at most, in perchlorates, where our DFT code's match a calculation with all the electrons."}, "notes": ["Sites are numbered by element in the order of the structure's list, and are given only where an element's atoms differ by 0.05 e or more.", "A Bader charge is not an oxidation state: in a salt it's usually smaller, and in an alloy it also counts how the atoms share the space.", "Our own script averages the atoms' charges, and gives any maximum of the density on a bond between two like atoms of a non-metal or metalloid to those atoms.", "Electrons between the atoms, as in an electride, count as an atom's unless the density has a maximum there.", "The values leave out spin–orbit coupling.", "The remaining notes are on the crystal's structure and ground state.", "r²SCAN puts the magnetic metals Cr, Fe and Co too low in energy beside many of their compounds, so one that has been made can seem unstable, most of all where that element is among its competing phases."], "caution": "The crystal's structure or ground state is in some doubt; see the notes after the results.", "structure": {"cell": {"a": 6.234}, "sites": [["Ta", "4a", 0, 0, 0], ["Mo", "4b", 0.5, 0.5, 0.5], ["Mo", "4c", 0.25, 0.25, 0.25], ["Cr", "4d", 0.75, 0.75, 0.75]], "relaxed_in": "r²SCAN", "starting_structure": "a calculated one from the Open Quantum Materials Database"}, "values": {"mean_charges_e": {"Ta": 0.51, "Mo": -0.28, "Cr": 0.04}, "charges_of_unlike_sites_e": {"Mo1": -0.14, "Mo2": -0.42}, "mean_basin_volumes_Å3": {"Ta": 15.2, "Mo": 16.4, "Cr": 12.4}}, "ground_state": {"method": "r²SCAN", "program": "our DFT code", "energy_above_hull_meV_per_atom": 169, "magnetic_order": "ferromagnetic", "kind_of_order_is_decided_in_this_method": false}, "notes_on_the_results": {"notes": ["The remaining notes are on the crystal's structure and ground state.", "The magnetic order is undecided, since the lowest states are too close to rank with confidence. DFT often gives a metal weak moments that the real one lacks, so this one's may not be real."]}, "run_times": {"this_property": ["Our DFT code, r²SCAN single point with Bader charges (4 atoms, 15×15×15 k-mesh, spin-polarised): 62 s on 4 vCPUs (AMD EPYC)."]}}